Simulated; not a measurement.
{"formula": "Rb3Sb", "space_group": "P6_3/mmc", "property": "point defect", "of": {"defect": "Sn on Sb's site"}, "method": {"name": "r²SCAN+rVV10 supercell at one k-point, searched from several starting structures in PBEsol, corrected for its size, and set against HSE06's band edges", "program": "VASP 6.6.1, with our DFT code for the band edges and the permittivity, and pydefect 0.10.1 for the correction", "known_error": "Twenty-four acceptors' levels were 0.26 eV from measured ones on average, and mostly too deep; formation energies were 0.5 eV off for Schottky and Frenkel pairs, nearly all in halides, and a like calculation of neutral oxygen vacancies was 0.8 eV off."}, "notes": ["Charges from +3 to −1 were calculated, in a supercell of 48 atoms whose images lie 10.9 Å apart. There, at one mean-value k-point, away from Γ, VASP relaxed 15 defect structures with PBEsol, and then, with r²SCAN+rVV10, the best at each charge that the defect held. A relaxation stops, often at its first step in the second functional, once it is predicted to gain under 4 meV more in the first or 8 meV in the second, and that gain is counted. One that runs out of steps may have up to 50 meV left. The size correction (after Kumagai and Oba) uses a static permittivity of 9.8 to 15.9 by axis.", "Each charge's spin was chosen at a k-point that splits degenerate levels, and in PBEsol unless another came close there, so a higher one may be the true one. Only the nearest neighbours are listed, so longer bonds may be left out."], "caution": "Some of these results are doubtful; see the notes after them.", "structure": {"cell": {"a": 6.306, "c": 11.124}, "sites": [["Rb", "2b", 0, 0, 0.25], ["Rb", "4f", "1/3", "2/3", 0.5837], ["Sb", "2c", "1/3", "2/3", 0.25]], "relaxed_in": "r²SCAN+rVV10", "starting_structure": "a calculated one from the Materials Project"}, "values": {"host_band_gap_eV": 0.65, "stable_charges": [1, 0], "transition_levels": [{"charges": "+1/0", "above_valence_band_eV": 0.26, "below_conduction_band_eV": 0.39}], "formation_energy_with_fermi_level_at_valence_band_top_eV": {"+1": 0.2, "0": 0.47, "-1": 1.44}, "formation_energy_with_fermi_level_in_mid_gap_eV": 0.47, "growth_for_these_energies": {"favours_the_defect": "most", "chemical_potentials_from_elements_at_0_K_eV": {"Sn": -0.77, "Sb": -2.06}, "in_equilibrium_with": ["elemental Rb", "solid RbSn from the Materials Project"]}, "unpaired_electrons": {"+1": 2, "0": 1}}, "ground_state": {"method": "r²SCAN+rVV10", "program": "our DFT code", "energy_above_hull_meV_per_atom": 0, "magnetic_order": "none"}, "notes_on_the_results": {"notes": ["Aligned by the mean electrostatic potential, HSE06's valence-band top lies 0.20 eV below r²SCAN+rVV10's, and its conduction-band bottom 0.05 eV above r²SCAN+rVV10's, whose gap is 0.40 eV with the supercell's settings. These values leave out spin–orbit coupling, which narrows the ground state's gap by 0.03 eV. Unless it is said below, a deep level stays put while those edges move, so its depth changes by that edge's shift.", "No negative state was found to be stable in the gap (though the crossing (0/−1) lies only 0.33 eV inside the conduction band).", "At a charge of 0, with one unpaired electron and 59% of the atoms' spin on one Sn, it has 11 Rb at 3.63 to 4.15 Å, where Sb had 11 Rb at 3.64 to 4.08 Å. At a charge of +1, with two unpaired electrons and 58% of the atoms' spin on one Sn, it has 11 Rb at 3.64 to 4.19 Å, where Sb had 11 Rb at 3.64 to 4.08 Å.", "At a charge of +3 and +1 at least one starting structure didn't settle, or rearranged the whole cell, and is left out.", "With the Fermi level at the valence-band top, the formation energy is 1.25 eV at a charge of +3. By these runs that charge is never stable, and in a larger cell the defect may not keep it.", "Another form of this crystal is 3 meV per atom lower, so this one may be unstable to a distortion that this supercell can't hold.", "The remaining notes are on the crystal's structure and ground state.", "In r²SCAN+rVV10, a gap as narrow as this crystal's is often half the real one, or less."]}, "run_times": {"this_property": ["Our DFT code, r²SCAN single point, 2 runs (8 atoms): 7 s (32 k-points) and 16 s (144 k-points) on 4 vCPUs (AMD EPYC).", "Our DFT code, r²SCAN single point with band energies, 2 runs (8 atoms, 75 k-points): 15 s (bands at 39 k-points) and 23 s (bands at 56 k-points) on 4 vCPUs (AMD EPYC).", "Our DFT code, HSE06 single point with band energies (8 atoms, 75 k-points, bands at 3 k-points): 1.8 min on 16 vCPUs (AMD EPYC).", "Our DFT code, r²SCAN single point with band energies (8 atoms, 75 k-points, bands at 4 k-points): 8 s on 4 vCPUs (AMD EPYC).", "Our DFT code, r²SCAN DFPT Γ-point phonons, permittivity and Born charges with their ground state (8 atoms, 144 k-points, further k-points of its own for the field's response): 70 s on 16 vCPUs (AMD EPYC).", "Our DFT code, r²SCAN DFPT Γ-point phonons with their ground state (8 atoms, 600 k-points): 84 s on 16 vCPUs (AMD EPYC).", "pydefect, finite-size charge corrections, 16 runs: 2 to 3 s each on 4 vCPUs (Intel Xeon), summing to 35 s.", "Its runs, timed or not, include those on the perfect crystal, and any on an element, but not those behind its hull of competing phases."]}}